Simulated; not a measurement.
{"reaction": "HfCp2(OiPr)2 → HfCp2(OiPr) + OiPr", "what": "Loss of OiPr from bis(cyclopentadienyl)diisopropoxohafnium as a radical, in the gas", "ligands": {"Cp": "cyclopentadienyl", "OiPr": "isopropoxo"}, "about": "Each species is calculated as one uncharged molecule in vacuum, in its lowest form found, whatever its form in a real solid, liquid or vapour. Molecules are chosen to fill series, and some have never been made.", "series": ["Loss of OiPr from MCp2(OiPr)2 as a radical, in the gas", "Loss of X from HfCp2X2 as a radical, in the gas", "Loss of OiPr from Hf(OiPr)2Z2 as a radical, in the gas", "Loss of OiPr from Hf(OiPr)ₙCp₄₋ₙ as a radical, in the gas"], "method": {"program": "The DFT code, in Gaussian basis sets, with all electrons and scalar relativity (X2C).", "structures": "Shapes, conformers and spins were searched with the learned potential OrbMol-v2. The lowest few of each spin were then relaxed in PBE0-D3(BJ), which also gave the harmonic vibrations. That used x2c-TZVPPall on C and H, and the energies' basis on other atoms.", "energies": "Single points on those structures, each with a search for lower electronic states, in x2c-TZVPPall (quadruple zeta from K on) with added diffuse functions, and with no counterpoise correction. Open shells are unrestricted, and so is a singlet where that lowers it. Each species has the spin that is lowest in ωB97M-V, which is the main method. ωB97M(2) is a double hybrid. Its second-order term can fail badly for a partly filled d shell, above all in the first row.", "thermal_terms": "An ideal gas at 1 bar, of rigid rotors with PBE0-D3(BJ)'s unscaled harmonic vibrations. The entropy of modes under about 100 cm⁻¹ is damped by Grimme's formula. Only one conformer counts, so entropies and free energies of floppy molecules are rough. All the methods share these terms, and the spin–orbit shift.", "charges_and_bond_orders": "Intrinsic charges and spin populations come from the DFT code's own form of intrinsic atomic orbitals, and bond orders are Wiberg–Mayer indices in similar orbitals.", "spin_orbit_coupling": "Its shift is that of self-consistent two-component PBE0, in a triple-zeta basis with spin–orbit core potentials on heavy atoms. A light degenerate radical has its first-order lowering instead, and a free F, Cl or Br atom has its hydride's shift plus that lowering (an atom's from the DFT code's built-in PBE atom)."}, "check_against_measurements": "This reaction counts as unchecked, as the check had too few cases like it. On 30 measured transition metals' bond enthalpies (nearly all to F, Cl or methyl, and none of them to Zr or Hf), ωB97M-V is off by a mean of 18 kJ/mol (4.8%), and passes the marks that were set beforehand.", "check_of_the_search": "Of 139 random reactions that were searched again, with 2.5 times the effort and other random starts, 0 of 263 species and 2 of 32 saddles came out over 4 kJ/mol lower. The largest fall in a barrier was 41 kJ/mol (13%). The reaction enthalpies moved by a mean of 0.1 kJ/mol (0.04%). That leaves out 1 whose repeat hadn't ended.", "products_less_reactants": {"enthalpy_at_298_K_kJ_per_mol": {"ωB97M-V": 429.9, "PBE0-D3(BJ)": 406.7, "r²SCAN-D4": 407.1, "ωB97M(2)": 434.6}, "agreement": "The 4 values agree on its sign. They span 28 kJ/mol, or 6% of ωB97M-V's.", "its_parts_kJ_per_mol": {"ωB97M-V electronic energy": 440.9, "spin–orbit shift": 0.0, "PBE0-D3(BJ) zero-point energy": -11.4, "heating to 298 K": 0.4}, "PBE0-D3(BJ)_entropy_at_298_K_J_per_mol_K": 205, "ωB97M-V_Gibbs_energy_at_1_bar_kJ_per_mol": {"298 K": 369, "500 K": 325, "700 K": 283}, "D3(BJ)_dispersion's_part_of_PBE0's_value_kJ_per_mol": 25.7}, "the_broken_bond_in_PBE0-D3(BJ)": {"ligand": "OiPr", "distances_Å": {"Hf–O": 1.95}, "bond_order": 0.94, "relaxed_force_constant_N_per_m": 272, "ligand's_intrinsic_charge_e": -0.38, "ligand's_Bader_charge_e": -0.67, "electronic_energy_to_part_the_unrelaxed_fragments_kJ_per_mol": 470, "their_relaxation_afterwards_kJ_per_mol": {"the rest": -48, "the ligand": -5}}, "ceilings_on_the_rate": {"method": "A rough ceiling, as no path was searched: the equilibrium constant, times the rate at which the two products would rejoin if every collision of hard spheres 5 Å across did so, and at most kT/h. A barrier to rejoining, a change of spin or the need to line up makes the real rate lower, perhaps by powers of ten. It's the forward rate alone, in the high-pressure limit, so a small molecule at a reactor's pressure can be far slower, and a surface far faster. The rates aren't checked against measurements, and an error of 10 kJ/mol changes one 8-fold at 300 °C. The methods share their entropies, whose error can be tenfold too, and isn't in the spread.", "200 °C": {"log10_of_the_rate_per_s": {"ωB97M-V": -26.8, "PBE0-D3(BJ)": -24.3, "r²SCAN-D4": -24.3, "ωB97M(2)": -27.3}, "spread_across_methods_in_powers_of_ten": 3.1, "in_ωB97M-V": {"set_by": "the products' parting", "ΔH_kJ_per_mol": 428, "log10_of_the_prefactor_of_exp(−ΔH/RT)_per_s": 20.4}}, "300 °C": {"log10_of_the_rate_per_s": {"ωB97M-V": -18.5, "PBE0-D3(BJ)": -16.4, "r²SCAN-D4": -16.5, "ωB97M(2)": -19.0}, "spread_across_methods_in_powers_of_ten": 2.5, "in_ωB97M-V": {"set_by": "the products' parting", "ΔH_kJ_per_mol": 427, "log10_of_the_prefactor_of_exp(−ΔH/RT)_per_s": 20.4}}, "400 °C": {"log10_of_the_rate_per_s": {"ωB97M-V": -12.7, "PBE0-D3(BJ)": -10.9, "r²SCAN-D4": -11.0, "ωB97M(2)": -13.1}, "spread_across_methods_in_powers_of_ten": 2.2, "in_ωB97M-V": {"set_by": "the products' parting", "ΔH_kJ_per_mol": 426, "log10_of_the_prefactor_of_exp(−ΔH/RT)_per_s": 20.3}}}, "species": [{"species": "HfCp2(OiPr)2", "name": "bis(cyclopentadienyl)diisopropoxohafnium", "formula": "C16H24HfO2", "spin": "singlet", "starts_relaxed": {"by the learned potential": 48, "by DFT, until clearly higher": 2}, "in_PBE0-D3(BJ)": {"bonds_to_the_centre": [{"ligand": "Cp", "count": 2, "binds": "by 5 of its 5 possible donor atoms", "distances_Å": {"Hf–C": [2.523, 2.541, 2.542, 2.546, 2.547]}, "sum_of_those_bonds'_orders": 1.11, "ligand's_intrinsic_charge_e": -0.33}, {"ligand": "OiPr", "count": 2, "distances_Å": {"Hf–O": 1.95}, "bond_order": 0.94, "relaxed_force_constant_N_per_m": 272, "ligand's_intrinsic_charge_e": -0.38}], "angles_degrees": {"Cp–Hf–Cp": [128], "Cp–Hf–O": [106, 107], "O–Hf–O": [101]}, "centre's_charge_e": {"intrinsic": 1.42, "Bader": 2.43}, "dipole_moment_D": 0.62, "highest_filled_level_eV": -6.33, "orbital_gap_eV": 6.07, "zero_point_energy_kJ_per_mol": 957.1, "entropy_at_298_K_J_per_mol_K": 631, "strongest_harmonic_infrared_bands_[cm⁻¹,km/mol]": [[816, 368], [1042, 170], [1200, 319], [1218, 279], [3125, 141]], "atoms_Å": "Hf 0.000 0.000 0.000; C -0.180 2.316 -0.985; C -1.300 1.603 -1.482; C -0.828 0.593 -2.334; C 0.584 0.683 -2.378; C 0.976 1.757 -1.563; H -0.208 3.157 -0.310; H -2.333 1.797 -1.240; H -1.433 -0.141 -2.844; H 1.244 0.030 -2.929; H 1.991 2.050 -1.352; C -1.586 -1.186 1.602; C -0.490 -0.768 2.374; C -0.497 0.647 2.412; C -1.588 1.097 1.653; C -2.255 -0.039 1.131; H -1.824 -2.205 1.345; H 0.238 -1.412 2.842; H 0.227 1.271 2.914; H -1.865 2.126 1.488; H -3.137 -0.031 0.510; C -0.709 -3.844 -1.751; C 0.228 -2.651 -1.795; C 1.685 -3.077 -1.786; O -0.032 -1.814 -0.715; H -0.552 -4.501 -2.609; H -0.538 -4.420 -0.839; H -1.749 -3.511 -1.756; H 0.039 -2.103 -2.733; H 1.904 -3.641 -0.876; H 2.338 -2.203 -1.803; H 1.917 -3.705 -2.649; C 3.891 0.873 1.558; C 2.770 -0.148 1.617; C 3.292 -1.568 1.492; O 1.850 0.112 0.606; H 4.611 0.715 2.365; H 3.490 1.884 1.647; H 4.417 0.796 0.604; H 2.271 -0.052 2.595; H 3.989 -1.803 2.301; H 2.467 -2.282 1.522; H 3.811 -1.694 0.539"}}, {"species": "HfCp2(OiPr)", "name": "bis(cyclopentadienyl)(isopropoxo)hafnium", "formula": "C13H17HfO", "spin": "doublet", "⟨S²⟩_in_ωB97M-V": 0.752, "starts_relaxed": {"by the learned potential": 32, "by DFT, until clearly higher": 2}, "in_PBE0-D3(BJ)": {"bonds_to_the_centre": [{"ligand": "Cp", "count": 1, "binds": "by 5 of its 5 possible donor atoms", "distances_Å": {"Hf–C": [2.463, 2.465, 2.47, 2.51, 2.513]}, "sum_of_those_bonds'_orders": 1.28, "ligand's_intrinsic_charge_e": -0.35}, {"ligand": "Cp", "count": 1, "binds": "by 5 of its 5 possible donor atoms", "distances_Å": {"Hf–C": [2.45, 2.468, 2.473, 2.538, 2.538]}, "sum_of_those_bonds'_orders": 1.25, "ligand's_intrinsic_charge_e": -0.36}, {"ligand": "OiPr", "count": 1, "distances_Å": {"Hf–O": 1.934}, "bond_order": 1.01, "relaxed_force_constant_N_per_m": 312, "ligand's_intrinsic_charge_e": -0.35}], "angles_degrees": {"Cp–Hf–Cp": [134], "Cp–Hf–O": [111, 115]}, "centre's_charge_e": {"intrinsic": 1.06, "Bader": 1.92}, "centre's_intrinsic_spin_population": 0.92, "dipole_moment_D": 0.59, "highest_filled_level_eV": -3.98, "orbital_gap_eV": 2.99, "zero_point_energy_kJ_per_mol": 697.8, "entropy_at_298_K_J_per_mol_K": 536, "strongest_harmonic_infrared_bands_[cm⁻¹,km/mol]": [[795, 169], [817, 91], [1049, 118], [1212, 374], [3127, 67]], "atoms_Å": "Hf 0.000 0.000 0.000; C 1.627 1.472 1.220; C 1.021 2.233 0.191; C 1.454 1.694 -1.045; C 2.273 0.572 -0.778; C 2.390 0.456 0.628; H 1.481 1.616 2.280; H 0.405 3.109 0.326; H 1.188 2.064 -2.022; H 2.771 -0.044 -1.511; H 2.936 -0.314 1.152; C -2.015 -1.186 -0.733; C -1.030 -1.443 -1.717; C -0.786 -0.228 -2.402; C -1.584 0.772 -1.826; C -2.339 0.189 -0.780; H -2.401 -1.902 -0.025; H -0.590 -2.401 -1.946; H -0.080 -0.092 -3.208; H -1.604 1.813 -2.111; H -3.064 0.697 -0.162; C 0.312 -2.851 3.046; C 0.204 -1.341 2.940; C -0.778 -0.772 3.947; O -0.186 -0.987 1.652; H 1.014 -3.235 2.305; H 0.655 -3.151 4.039; H -0.663 -3.309 2.863; H 1.198 -0.909 3.145; H -0.474 -1.009 4.969; H -0.840 0.313 3.845; H -1.773 -1.188 3.775"}}, {"species": "OiPr", "name": "isopropoxyl radical", "formula": "C3H7O", "smiles": "CC(C)[O]", "spin": "doublet", "⟨S²⟩_in_ωB97M-V": 0.754}], "run_times": ["search over shapes, conformers and spins, with the learned potential OrbMol-v2, 3 runs (11 to 43 atoms): 14 to 816 s each on 4 vCPUs (AMD EPYC).", "PBE0-D3(BJ) relaxations and vibrations, in the DFT code (43 atoms): 1,003 s on 32 vCPUs (Intel Xeon).", "single points in four functionals, with PBE0's charges and bond orders, in the DFT code (43 atoms): 252 s on 32 vCPUs (AMD EPYC).", "PBE0-D3(BJ) relaxations and vibrations, in the DFT code (32 atoms): 1,134 s on 16 vCPUs (AMD EPYC).", "single points in four functionals, with PBE0's charges and bond orders, in the DFT code (32 atoms): 395 s on 16 vCPUs (AMD EPYC).", "PBE0-D3(BJ) relaxations and vibrations, in the DFT code (11 atoms): 35 s on 4 vCPUs (AMD EPYC).", "single points in four functionals, with PBE0's charges and bond orders, in the DFT code (11 atoms): 49 s on 4 vCPUs (AMD EPYC).", "PBE0 single points without and with spin–orbit coupling, in the DFT code, 2 runs (32 to 43 atoms): 63 to 249 s each on 16 vCPUs (AMD EPYC).", "PBE0 single points without and with spin–orbit coupling, in the DFT code (11 atoms): 33 s on 4 vCPUs (AMD EPYC).", "PBE0-D3(BJ) single points of the two unrelaxed fragments, in the DFT code (32 atoms): 31 s on 16 vCPUs (AMD EPYC)."]}